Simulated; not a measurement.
{"formula": "Ir3AuZn4", "space_group": "I4/mmm", "property": "Mössbauer parameters", "of": {"nucleus": "197Au"}, "method": {"name": "r²SCAN", "program": "dft", "known_error": "Those of linear gold(I) were 11 to 38% too small, and those of square-planar gold(III) up to 1.9 mm/s off, most of all where the measured one is near zero."}, "notes": ["Spin–orbit coupling is left out, which can move the gradients at and beside Ir and Au. In our tests it moved some heavy elements' by next to nothing, and Bi's in Bi₂Se₃ by over half."], "values": {"sites": {"Au": {"isomer_shift_mm_per_s": null, "quadrupole_splitting_mm_per_s": -0.01, "Vzz_1e21_V_per_m2": -0.097, "asymmetry": 0, "Vzz_axis": "along c"}}}, "structure": {"cell": {"a": 4.289, "c": 12.113}, "sites": [["Ir", "2a", 0, 0, 0], ["Ir", "4e", 0, 0, 0.2469], ["Au", "2b", 0, 0, 0.5], ["Zn", "8g", 0, 0.5, 0.1294]], "relaxed_in": "r²SCAN", "starting_structure": "a calculated one from the Alexandria database"}, "ground_state": {"method": "r²SCAN", "program": "dft", "energy_above_hull_meV_per_atom": 29, "magnetic_order": "none"}, "notes_on_the_results": {"notes": ["The parameters are for atoms at rest. Velocities are for the γ ray of 77.3 keV. The splitting has the sign of eQVzz, for the ground level's tabulated quadrupole moment Q of +547 mb (Stone, IAEA, INDC(NDS)-0833, 2021).", "At Au the isomer shift comes out as +0.94 mm/s.", "By Löwdin's projections in the DFT code, Au's d orbitals hold 9.73 electrons, and dxy + dx²−y² − (dxz + dyz)/2 − dz² is 0.00, with z along the axis of Vzz. These counts move charge from anions to cations, so they compare only between sites with like neighbours, and to about 0.03 electron. A positive imbalance makes Vzz more positive, but uneven p orbitals, which aren't counted, often outweigh it.", "The isomer shift is against a source in Pt, from the density at the nucleus by a straight line that is fitted to the measured shifts of 12 sites. It misses those by nearly a fifth of their range, so the shift isn't given as a value."]}, "run_times": {"this_property": ["r²SCAN single point with electric field gradients (8 atoms, 4,000 k-points): 72 s on 4 vCPUs (Intel Xeon).", "r²SCAN single point with electric field gradients on a coarser k-mesh as a check (8 atoms, 1,728 k-points): 52 s on 4 vCPUs (Intel Xeon).", "r²SCAN single point (8 atoms, 800 k-points): 21 s on 4 vCPUs (AMD EPYC).", "Together these used 9.7 vCPU-minutes."]}}